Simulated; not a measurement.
{"formula": "V6CrSi", "space_group": "Pm-3", "property": "orbital make-up of the electronic states", "method": {"name": "r²SCAN, with Löwdin's projections of the states", "program": "our DFT code", "known_error": "In our tests on 61 crystals, our DFT code and VASP agreed within 0.05 eV on a centre and 1 point on a share nine times in ten, but another choice of orbitals often changes a share by 10 to 60% of itself, and typically moves a centre by 0.1 eV, or by 0.3 for an early metal's d and 0.7 for a metal's p."}, "notes": ["Our DFT code projects the states on free atoms' orbitals, made orthogonal by Löwdin's method, and our own script averages over energy, so counts and shares are approximate.", "A shell's centre is the mean energy of the middle 80% of its filled states, over all its element's atoms, and its marks are the means around their 10% and 90% points. Its count includes its share of the bonds, so a formally empty shell has one too.", "Energies are from the Fermi level, and states are counted down to −17 eV. A shell may have gaps between its marks, so its centre is a mean and needn't be a level. Weight in a distant band can pull a mark far out, and the centre too.", "Densities of states are of both spins, and are converged to about 5%, except beside narrow peaks and in dips. Those at the Fermi level are averaged over about 0.1 eV, so beside a steep edge they take in its tail.", "The rest of the states lies in shells that aren't named, such as most elements' outer s, or in no orbital, as between the atoms. Most metals' empty p shells aren't projected on, so their neighbours' counts and shares take in part of that weight.", "The remaining notes are on the crystal's structure and ground state.", "r²SCAN puts the magnetic metals Cr, Fe and Co too low in energy beside many of their compounds, so one that has been made can seem unstable, most of all where that element is among its competing phases.", "r²SCAN can give a metal moments that are too large, or that the real one lacks, and can choose the wrong order."], "values": {"filled_shells": {"V 3d": {"electrons_per_atom": 4.0, "centre_eV": -1.56, "lower_mark_eV": -3.5, "upper_mark_eV": -0.4}, "Cr 3d": {"electrons_per_atom": 5.1, "centre_eV": -1.84, "lower_mark_eV": -3.1, "upper_mark_eV": -0.5}, "Si 3p": {"electrons_per_atom": 3.2, "centre_eV": -3.67, "lower_mark_eV": -5.3, "upper_mark_eV": -1.6}}, "states_at_the_fermi_level_per_eV_per_atom": 0.53, "mean_states_per_eV_per_atom_in_ranges_from_the_fermi_level": {"−1.5 to 0 eV": 1.35, "−0.3 to 0 eV": 0.85, "0 to 0.3 eV": 0.47, "0 to 1.5 eV": 0.8}, "shares_at_the_fermi_level_percent": {"V 3d": 81, "Cr 3d": 6, "Si 3p": 1, "the rest": 11}, "states_at_the_fermi_level_per_eV_per_atom_of_its_element": {"V 3d": 0.58, "Cr 3d": 0.26, "Si 3p": 0.044}}, "structure": {"cell": {"a": 4.692}, "sites": [["V", "6f", 0.2471, 0, 0.5], ["Cr", "1a", 0, 0, 0], ["Si", "1b", 0.5, 0.5, 0.5]], "relaxed_in": "r²SCAN", "starting_structure": "a calculated one from the Alexandria database"}, "ground_state": {"method": "r²SCAN", "program": "our DFT code", "energy_above_hull_meV_per_atom": 24, "magnetic_order": "ferrimagnetic"}, "notes_on_the_results": {"notes": ["Within 1.5 eV of the Fermi level the density of states, per eV and atom and averaged over about 0.1 eV, is highest (1.68) at −0.60 eV. It stays above half of that from −2.38 to −0.12 eV, which reaches beyond those 1.5 eV. Within 1.5 eV of the Fermi level it is lowest (0.45) at +0.10 eV."]}, "run_times": {"this_property": ["Our DFT code, r²SCAN single point with density of states (8 atoms, 8×8×8 k-mesh, 14×14×14 k-mesh for the density of states, spin-polarised): 22 s on 16 vCPUs (AMD EPYC)."]}}